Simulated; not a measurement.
{"formula": "TlNp6O18", "space_group": "P1", "property": "relaxed structure and formation energy", "method": {"name": "r²SCAN+U (U = 1 eV on Np)", "program": "dft", "known_error": "On 18 oxides and halides of Np and Pu in our tests, each left out of the fit of its elements' energies, it missed measured formation enthalpies by 0.04 eV per atom on average, but, partly against estimated enthalpies, it put some halides 0.05 to 0.27 too low."}, "notes": ["The values with spin–orbit coupling rest on a further run, with no atom moved and the spins started along c. All the others leave it out.", "The hull is built from a list of measured and predicted phases of these elements, in the same method. Most of those were relaxed by a learned potential and then loosely by DFT, which in a few left the potential's cell as it was.", "The energies of the metals with a U, and of O₂, F₂ and Cl₂, each have a shift that is fitted to measured formation enthalpies.", "A label such as Np1 counts that element's sites, in the structure's order.", "The formation energy is relative to hcp Tl, Np's fitted energy and O₂'s fitted energy.", "Our list of phases has no other structure of this formula, so none was compared.", "The moments on neptunium are the spins alone, without the orbital moment, which opposes the spin and is usually as large or larger. The real moments on neptunium, and their order, may be quite different, or they may vanish.", "Neptunium has no stable isotope, so this crystal is radioactive.", "The formation energy isn't corrected for spin–orbit coupling.", "In our tests on NpO₂ and PuO₂, the gap in r²SCAN+U was 0.9 to 1.4 eV too narrow (against the measured gaps in McCleskey et al., J. Appl. Phys. 113, 013515, 2013).", "With spin–orbit coupling a gap in r²SCAN+U is usually too narrow, so it needn't be nearer the real one than the gap without.", "r²SCAN+U can choose the wrong magnetic order, or give one to a crystal that really has none."], "caution": "Some of these results are doubtful; see the notes after them.", "structure": {"cell": {"a": 8.019, "b": 8.03, "c": 8.165, "alpha": 91.87, "beta": 90.29, "gamma": 59.75}, "sites": [["Tl", "1a", 0.0092, -0.0602, 0.0298], ["Np", "1a", 0.4809, 0.0386, 0.7525], ["Np", "1a", 0.4826, 0.0381, 0.2525], ["Np", "1a", 0.4804, 0.5395, 0.2558], ["Np", "1a", 0.4805, 0.54, 0.7556], ["Np", "1a", 0.9805, 0.5403, 0.7563], ["Np", "1a", 0.9809, 0.5368, 0.2562], ["O", "1a", 0.1914, 0.6072, 0.8038], ["O", "1a", 0.1647, 0.2791, 0.7135], ["O", "1a", 0.2027, 0.6206, 0.2105], ["O", "1a", 0.2043, 0.2474, 0.2899], ["O", "1a", 0.3944, 0.8033, 0.7919], ["O", "1a", 0.3995, 0.856, 0.2204], ["O", "1a", 0.4242, 0.5836, 0.4888], ["O", "1a", 0.447, 0.1026, 0.9772], ["O", "1a", 0.5174, -0.0275, 0.5286], ["O", "1a", 0.5348, 0.4954, 0.0219], ["O", "1a", 0.5635, 0.2207, 0.2796], ["O", "1a", 0.5626, 0.2785, 0.7229], ["O", "1a", 0.7501, 0.4696, 0.2954], ["O", "1a", 0.7665, 0.8305, 0.2108], ["O", "1a", 0.7651, 0.4826, 0.7192], ["O", "1a", 0.799, 0.8055, 0.8033], ["O", "1a", 0.9792, 0.595, 0.48], ["O", "1a", 0.983, 0.481, 0.0313]], "relaxed_in": "r²SCAN+U (U = 1 eV on Np)", "before_relaxation": {"source": "a guess, made by putting other elements into another crystal's structure, and relaxing or resizing it with learned potentials", "space_group": "P1", "cell": {"a": 7.998, "b": 8.003, "c": 8.237, "alpha": 89.99, "beta": 89.99, "gamma": 60.05}, "sites": [["Tl", "1a", 0, 0, 0], ["Np", "1a", 0.4801, 0.0389, 0.755], ["Np", "1a", 0.4806, 0.0397, 0.2546], ["Np", "1a", 0.4809, 0.5392, 0.2555], ["Np", "1a", 0.4808, 0.5386, 0.7556], ["Np", "1a", 0.9804, 0.5388, 0.756], ["Np", "1a", 0.9809, 0.5389, 0.2554], ["O", "1a", 0.1805, 0.6127, 0.7652], ["O", "1a", 0.1806, 0.2581, 0.7576], ["O", "1a", 0.2017, 0.6234, 0.2488], ["O", "1a", 0.2054, 0.242, 0.2526], ["O", "1a", 0.3986, 0.8111, 0.7623], ["O", "1a", 0.4019, 0.8422, 0.2475], ["O", "1a", 0.4764, 0.5405, 0.5036], ["O", "1a", 0.4785, 0.0427, 0.9816], ["O", "1a", 0.4835, 0.0355, 0.5287], ["O", "1a", 0.483, 0.5384, 0.008], ["O", "1a", 0.5588, 0.2377, 0.2511], ["O", "1a", 0.561, 0.2671, 0.7584], ["O", "1a", 0.7579, 0.459, 0.2549], ["O", "1a", 0.7577, 0.8374, 0.2468], ["O", "1a", 0.78, 0.4674, 0.7578], ["O", "1a", 0.7812, 0.8198, 0.7639], ["O", "1a", 0.9801, 0.5431, 0.4835], ["O", "1a", 0.9812, 0.5379, 0.0276]]}}, "values": {"formation_energy_eV_per_atom": -2.795, "energy_above_hull_meV_per_atom": 16, "band_gap_eV": 1.6, "gap_is_direct": false, "least_direct_gap_eV": 1.63, "density_g_per_cm3": 7.0, "volume_Å3_per_atom": 18.16, "magnetic_order": "ferrimagnetic", "kind_of_order_is_decided_in_this_method": true, "net_moment_μB_per_formula_unit": 1.0, "band_gap_with_spin_orbit_eV": 1.13, "dimensions_of_bonding": 3, "is_polar": true, "nearest_neighbours_Å": {"Np–O": 1.87, "Tl–O": 2.72}, "neighbours": {"Tl": "6 O at 2.72 to 3.32 Å [2 more O at 3.70 to 3.79 Å]", "Np1": "6 O (2 at 1.87 and 4 at 2.32 to 2.35 Å, the nearest two 179° apart) [NpO₆ octahedron, uneven bonds, angles 86 to 93°]", "Np2, Np3 and Np5": "6 O (4 at 1.88 to 2.06 and 2 at 2.31 to 2.32 Å) [NpO₆ octahedron, uneven bonds]", "Np4 and Np6": "6 O (2 at 1.87 to 1.88 and 4 at 2.11 to 2.23 Å, the nearest two 179° apart) [NpO₆ octahedron, uneven bonds, angles 87 to 93°]", "O1, O3 and O14": "2 Np at 2.02 to 2.23 Å (142 to 147° apart) and 1 Tl at 2.72 to 2.93 Å", "O2, O5, O7, O8, O9, O10, O11, O12, O17 and O18": "2 Np (1 at 1.87 to 1.94 and 1 at 2.22 to 2.35 Å) (143 to 158° apart)", "O4, O13 and O15": "2 Np at 1.97 to 2.20 Å (147 to 152° apart)", "O6 and O16": "2 Np (1 at 1.90 to 1.91 and 1 at 2.31 to 2.33 Å) (141 to 145° apart) and 1 Tl at 3.02 to 3.25 Å"}, "shortest_distances_of_other_pairs_Å": {"Tl–Np": 3.88, "Np–Np": 3.99}, "lowest_mixture_of_other_formulas": [{"formula": "NpO3", "space_group": "I4/mcm", "share_of_atoms": 0.48, "formation_energy_eV_per_atom": -2.846, "structure_is_by_analogy": true}, {"formula": "Np2O5", "space_group": "C2/c", "share_of_atoms": 0.42, "formation_energy_eV_per_atom": -3.232, "structure_is_from": "the Materials Project"}, {"formula": "Tl2O3", "space_group": "Ia-3", "share_of_atoms": 0.1, "formation_energy_eV_per_atom": -0.872, "structure_is_from": "the Materials Project"}], "energy_above_that_mixture_meV_per_atom": 16}, "notes_on_the_results": {"notes": ["DFT reaches this structure both by itself and after a learned potential has taken the relaxation's first steps. No distortion of lower symmetry was looked for, except any that an order of spins or orbitals brings, so the crystal may be unstable against one.", "The crystal's relaxation moved far from the starting structure.", "Through its 6 O, Tl shares edges with 4 Np, and corners with 4 Np. Through their 6 O, Np1 and Np2 each share corners with 2 Tl and 6 Np (Np–O–Np 141 to 155°). Through their 6 O, Np3 to Np6 each share an edge with 1 Tl, and corners with 6 Np (Np–O–Np 141 to 158°).", "Occupations of the f shells' natural orbitals, out of 1 for each spin, with U = 1 eV on Np: Np1, majority 0.99 × 2, 0.50, 0.21 × 2, 0.05, 0.04 and minority 0.38, 0.16 × 2, 0.05, 0.04, 0.02, 0.00; Np2, majority 1.00, 0.50, 0.37, 0.22, 0.17, 0.14, 0.09 and minority 0.42, 0.26, 0.18, 0.14, 0.12, 0.09, 0.00; Np3, majority 1.00, 0.45, 0.41, 0.21, 0.17, 0.13, 0.12 and minority 0.34, 0.30, 0.18, 0.15, 0.12, 0.11, 0.00; Np4, majority 1.00, 0.53, 0.31, 0.26, 0.16, 0.15, 0.09 and minority 0.44, 0.22, 0.20, 0.13, 0.12, 0.08, 0.00. Other sites are left out. These 5f orbitals are found without spin–orbit coupling, which would mix them, so the real states are combinations of them.", "The electrons with a U may settle in several states, and this is the lowest that a search found in this cell.", "The band gap is indirect, from the zone-boundary point k = (0.5, 0.5, −0.5) to Γ. Both edges of the gap belong to the majority spin. The least direct gap within one spin lies at Γ. Here k is in the reciprocal axes of the conventional cell."]}, "run_times": {"relaxation_and_ground_state": ["The learned potential PET-OMat, first guess at the structure, which DFT may not use (25 atoms): 10 s on 4 vCPUs (AMD EPYC).", "r²SCAN+U single point, 69 runs: from 55 s (25 atoms, 18 k-points, spin-polarised, light settings) to 24 min (50 atoms, 12 k-points, spin-polarised, light settings) on 16 vCPUs, summing to 9.8 h.", "r²SCAN+U search for the lowest filling of the orbitals, 3 runs (25 atoms, 8 k-points, spin-polarised, light settings): 11 to 20 min each on 4 vCPUs (Intel Xeon), summing to 47 min.", "r²SCAN+U relaxation, 2 runs (25 atoms, spin-polarised): 49 min (48 k-points, 19 steps) and 3.5 h (120 k-points, 30 steps) on 16 vCPUs (Intel Xeon).", "r²SCAN+U relaxation, 4 runs (spin-polarised): from 24 min (25 atoms, 120 k-points, 2 steps) to 2.5 h (50 atoms, 60 k-points, 5 steps) on 32 vCPUs (Intel Xeon), summing to 4.2 h.", "r²SCAN+U relaxation, with its SCF unconverged, 4 runs (spin-polarised): from 17 min (25 atoms, 120 k-points) to 67 min (50 atoms, 60 k-points) on 16 vCPUs (Intel Xeon), summing to 2.1 h.", "r²SCAN+U single point with band energies, 3 runs (25 atoms, spin-polarised): from 2.3 min (3×3×3 k-mesh, bands at 17 k-points) to 8.2 min (120 k-points, bands at 107 k-points) on 16 vCPUs (Intel Xeon), summing to 19 min.", "r²SCAN+U+SOC single point with band energies (25 atoms, 3×3×3 k-mesh, bands at 17 k-points): 22 min on 16 vCPUs (Intel Xeon).", "r²SCAN+U+SOC single point with band energies (25 atoms, 3×3×3 k-mesh, with a search for the band edges over many further k-points): 2.2 h on 32 vCPUs (Intel Xeon).", "Together these used 479 vCPU-hours."]}}